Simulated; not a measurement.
{"formula": "LaAlO3", "space_group": "Pm-3m", "property": "core-level shift in X-ray photoemission", "of": {"line": "Al 2p", "reference": "aluminium, in space group 225"}, "method": {"name": "r²SCAN without spin–orbit coupling, with a core electron taken out of one atom in a supercell of 80 atoms, and the valence electrons relaxed (ΔSCF). Our own script subtracts the reference crystal's result", "program": "VASP 6.6.1, with our DFT code and pydefect 0.10.1 for a charged supercell's images", "known_error": "In our tests on 16 lines of oxides with a gap, 11 shifts were 0.4 to 1.5 eV above the measured ones, by 1.1 on average, and the others, which were Ti's and those of the narrow-gap Bi₂O₂Se, were up to 0.8 below them."}, "notes": ["The hole leaves the supercell charged. The screening part includes a correction of +0.49 eV for its periodic images, with the electrons' permittivity of 4.5 that our DFT code gives in r²SCAN.", "Where Al is bonded to oxygen or fluorine, as here, its line is less sure than usual. In our tests on oxides, a second code's shifts differed from VASP's by 0.3 to 0.5 eV.", "Counted from the valence band's top, as the known error's measurements of such crystals are too, a shift tells as much of that top as of the atom's charge. Counted from the Fermi level, as most spectra are, the line would lie higher by up to that top's real distance from the conduction band. The top is r²SCAN's, whose error differs between kinds of state, so a small shift between two crystals with unlike tops may be the functional's.", "A positive shift is a higher binding energy than the reference's. The initial-state part is from the level's depth in the ground state, and the screening part is positive where the hole is screened less well than in the reference. Satellites, vibrations and surfaces are left out.", "The level's depth is from the crystal's own cell, and the screening part from two runs of the supercell with the same settings, with the hole and without. There the hole's atom is a species of its own, and the others may have softer PAW files.", "The reference was calculated at its measured structure.", "The remaining notes are on the crystal's structure and ground state.", "A measured crystal that otherwise matches it is reported with a distortion to a lower symmetry, which the calculated one lacks.", "The gap in r²SCAN is typically 20 to 30% too narrow, by our tests."], "values": {"binding_energy_from_the_valence_band_top_eV": 71.76, "binding_energy_shift_eV": -0.94, "initial_state_part_eV": -3.09, "screening_part_eV": 2.14, "counted_from": "the valence band's top", "reference_counted_from": "the Fermi level"}, "structure": {"cell": {"a": 3.787}, "sites": [["La", "1a", 0, 0, 0], ["Al", "1b", 0.5, 0.5, 0.5], ["O", "3c", 0, 0.5, 0.5]], "relaxed_in": "r²SCAN", "starting_structure": "a calculated one from the Materials Project"}, "ground_state": {"method": "r²SCAN", "program": "our DFT code", "energy_above_hull_meV_per_atom": 0, "magnetic_order": "none"}, "run_times": {"this_property": ["Our DFT code, r²SCAN DFPT permittivity and Born charges with their ground state (5 atoms, 256 k-points, 256-point k-mesh for the density and further k-points of its own for the field's response): 4 s on 4 vCPUs (AMD EPYC).", "pydefect, image-charge correction: 2 s on 4 vCPUs (Intel Xeon).", "Its runs, timed or not, include those on its reference."]}}